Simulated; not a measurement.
{"formula": "Sc5TeSe5", "space_group": "C2/m", "property": "plasma frequency and Fermi velocity", "method": {"name": "r²SCAN", "program": "The DFT code and BoltzTraP2 26.3.1", "known_error": "In our tests on 28 metals, its plasma frequencies missed the measured ones by 13% in the median and were mostly too high, most of all in the magnets Fe and FeSn, at 1.7 and 2.6 times the measured."}, "notes": ["BoltzTraP2 interpolated the bands from 614 irreducible k-points. The sums over the Fermi surface are at 300 K, without spin–orbit coupling. The plasma frequency is Drude's, unscreened. All electrons are taken to have one mean free path λ, which isn't calculated. Correlations that make electrons heavier are left out."], "values": {"plasma_frequency_eV": 3.41, "rms_fermi_velocity_1e5_m_per_s": 4.68, "resistivity_times_mean_free_path_1e-16_ohm_m2": 20.8, "lowest_plasma_frequency_eV": 2.84, "highest_plasma_frequency_eV": 3.94, "resistivity_times_mean_free_path_along_best_axis_1e-16_ohm_m2": 17.1, "resistivity_times_mean_free_path_along_worst_axis_1e-16_ohm_m2": 27.1}, "structure": {"cell": {"a": 12.274, "b": 5.544, "c": 7.8, "beta": 108.07}, "sites": [["Sc", "2a", 0, 0, 0], ["Sc", "4i", 0.3288, 0, 0.6474], ["Sc", "4i", 0.3326, 0, 0.1849], ["Te", "2b", 0, 0.5, 0], ["Se", "2d", 0, 0.5, 0.5], ["Se", "4i", 0.1613, 0, 0.3335], ["Se", "4i", 0.1724, 0, 0.8406]], "relaxed_in": "r²SCAN", "starting_structure": "a calculated one from the Alexandria database"}, "ground_state": {"method": "r²SCAN", "program": "dft", "energy_above_hull_meV_per_atom": 70, "magnetic_order": "none"}, "notes_on_the_results": {"notes": ["The plasma frequency is 3.94 eV along b, 3.36 at 10° from the normal to the ab plane and 2.84 at 10° from a, with a root mean square of 3.41. On their own k-mesh, these sums have 0.47 states per eV and atom at the Fermi level.", "The resistivity times λ is 17.1 × 10⁻¹⁶ Ω m² along b, 20.4 at 2° from the normal to the ab plane and 27.1 at 2° from a, with a harmonic mean of 20.8."]}, "run_times": {"this_property": ["r²SCAN single point with band energies, 5 runs (11 atoms, 200 k-points): from 14 s (bands at 86 k-points) to 32 s (bands at 320 k-points) on 16 vCPUs (AMD EPYC), summing to 2.1 min.", "BoltzTraP2, band interpolation and Boltzmann transport, 3 runs (11 atoms, 6 bands): from 3 s (86 irreducible k-points) to 4 s (614 irreducible k-points) on 4 vCPUs (Intel Xeon), summing to 10 s.", "Together these used 35 vCPU-minutes."]}}